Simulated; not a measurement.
{"formula": "LaMnInSe3", "space_group": "P2_1/m", "property": "Bader charges", "method": {"name": "r²SCAN+rVV10, with Bader's analysis of the density", "program": "our DFT code", "known_error": "In our tests on over 100 crystals, our DFT code's and VASP's mean charges of an element differed by 0.01 e in the median, and by about 0.3 e at most, in perchlorates, where our DFT code's match a calculation with all the electrons."}, "notes": ["Sites are numbered by element in the order of the structure's list, and are given only where an element's atoms differ by 0.05 e or more.", "A Bader charge is not an oxidation state: in a salt it's usually smaller, and in an alloy it also counts how the atoms share the space.", "Our own script averages the atoms' charges, and gives any maximum of the density on a bond between two like atoms of a non-metal or metalloid to those atoms.", "The remaining notes are on the crystal's structure and ground state.", "Without a U, the gap in r²SCAN+rVV10 of a compound with moments on an open d shell can be several times too narrow.", "r²SCAN+rVV10 can choose the wrong magnetic order, or give one to a crystal that really has none."], "values": {"mean_charges_e": {"La": 1.83, "Mn": 1.07, "In": 0.61, "Se": -1.17}, "charges_of_unlike_sites_e": {"Se1": -1.2, "Se2": -1.13, "Se3": -1.17}, "mean_basin_volumes_Å3": {"La": 22.0, "Mn": 14.0, "In": 31.0, "Se": 32.7}}, "structure": {"cell": {"a": 7.703, "b": 4.303, "c": 10.057, "beta": 98.19}, "sites": [["La", "2e", 0.2364, 0.25, 0.4151], ["Mn", "2e", 0.9668, 0.25, 0.8909], ["In", "2e", 0.6178, 0.25, 0.1665], ["Se", "2e", 0.0385, 0.25, 0.6571], ["Se", "2e", 0.2034, 0.25, 0.0892], ["Se", "2e", 0.5145, 0.25, 0.6577]], "relaxed_in": "r²SCAN+rVV10", "starting_structure": "a calculated one from the Open Quantum Materials Database"}, "ground_state": {"method": "r²SCAN+rVV10", "program": "our DFT code", "energy_above_hull_meV_per_atom": 65, "magnetic_order": "antiferromagnetic"}, "run_times": {"this_property": ["Our DFT code, r²SCAN+rVV10 single point with Bader charges (24 atoms, 60 k-points, spin-polarised): 65 s on 16 vCPUs (AMD EPYC)."]}}